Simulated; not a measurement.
{"formula": "NH4W(N2H5)S4", "space_group": "Pnma", "property": "Bader charges", "method": {"name": "r²SCAN+rVV10, with Bader's analysis of the density", "program": "our DFT code", "known_error": "In our tests on over 100 crystals, our DFT code's and VASP's mean charges of an element differed by 0.01 e in the median, and by about 0.3 e at most, in perchlorates, where our DFT code's match a calculation with all the electrons."}, "notes": ["Sites are numbered by element in the order of the structure's list, and are given only where an element's atoms differ by 0.05 e or more.", "A Bader charge is not an oxidation state: in a salt it's usually smaller, and in an alloy it also counts how the atoms share the space.", "Our own script averages the atoms' charges, and gives any maximum of the density on a bond between two like atoms of a non-metal or metalloid to those atoms.", "The values leave out spin–orbit coupling.", "The remaining notes are on the crystal's structure and ground state.", "In a crystal of molecules, the gap in r²SCAN+rVV10 was typically 35 to 45% narrower than by G₀W₀ in our tests."], "structure": {"cell": {"a": 10.415, "b": 6.991, "c": 11.639}, "sites": [["W", "4c", 0.2208, 0.25, 0.0787], ["N", "4c", 0.0635, 0.25, 0.6283], ["N", "4c", 0.2118, 0.25, 0.4103], ["N", "4c", 0.3497, 0.25, 0.4126], ["H", "4c", -0.0331, 0.25, 0.6095], ["H", "4c", 0.1178, 0.25, 0.5528], ["H", "4c", 0.3905, 0.25, 0.3309], ["H", "8d", 0.0849, 0.13, 0.6749], ["H", "8d", 0.1203, 0.6318, 0.9587], ["H", "8d", 0.1856, 0.1329, 0.3632], ["S", "4c", 0.2232, 0.25, 0.8899], ["S", "4c", 0.4206, 0.25, 0.1423], ["S", "8d", 0.1207, 0.5021, 0.1439]], "relaxed_in": "r²SCAN+rVV10", "starting_structure": "a measured one from the Crystallography Open Database"}, "values": {"mean_charges_e": {"W": 1.81, "N": -0.9, "H": 0.47, "S": -0.84}, "charges_of_unlike_sites_e": {"N1": -1.16, "N2": -0.74, "N3": -0.81, "H1": 0.48, "H2": 0.52, "H3": 0.47, "H4": 0.48, "H5": 0.48, "H6": 0.43, "S1": -0.85, "S2": -0.89, "S3": -0.81}, "mean_basin_volumes_Å3": {"W": 15.0, "N": 13.6, "H": 3.0, "S": 32.2}}, "ground_state": {"method": "r²SCAN+rVV10", "program": "our DFT code", "energy_above_hull_meV_per_atom": 69, "magnetic_order": "none"}, "run_times": {"this_property": ["Our DFT code, r²SCAN+rVV10 single point with Bader charges (68 atoms, 54 k-points): 47 s on 16 vCPUs (Intel Xeon)."]}}